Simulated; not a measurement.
{"property": "migration barrier, by several methods", "host": "Ga2O3", "host_structure": "β-phase", "defect": "interstitial Br", "charge": 1, "unpaired_electrons": 0, "definition": "The highest point of the lowest path that was found on which the guest can travel without end in at least one direction, counted from the defect's lowest form (a form is a relaxed local minimum), at a fixed charge and spin. As for diffusion in equilibrium, the path needn't pass through that form, though a guest that starts there has to get out of it first. The guest may take a host atom's site while that atom stays beside it (within 3.3 Å for the lowest form, unless the path has a lower one, and about 4.5 Å on the way, or 0.3 Å more in the larger cell). It leaves out the energy to form the defect, and any trapping at others. That path is r²SCAN's, for travel along [0 1 0]. A rough first look in r²SCAN tried the charges +1 and −1. This one was taken as the lowest of those over part of the gap. It needn't be the stable one at a given Fermi level.", "in_every_method": "The structures are r²SCAN's, in fixed supercells on the host's r²SCAN lattice, and the other methods' values are at those. A method shares the doubts of those that it builds on. There is no zero-point, thermal or spin–orbit term, and the two functionals have no added dispersion term. The values are for supercells with no spin polarisation, and a state with opposite moments on two parts of the defect can be lower. A charged cell has a uniform background, and no correction, which would nearly cancel in a barrier.", "check_against_measurements": "The only measured barriers of interstitials in oxides were of H, Li and He in TiO₂, SnO₂ and In₂O₃. The methods agreed far better with each other than with those. The search can miss a lower form or path, which no later method would mend, and a measured barrier can include trapping or be along a harder direction.", "methods": [{"method": "r²SCAN", "program": "dft", "how": "Plane-wave PAW DFT, on the host's r²SCAN lattice, with the supercell fixed and all atoms free. Forms were relaxed from many starts and joined by climbing-image elastic bands, in r²SCAN at 420 eV, in 90 sites with one mean-value k-point. The search then went on from its low forms and hops in 240 sites with one mean-value k-point. In all it took 130 relaxations and 89 bands in r²SCAN. r²SCAN's barrier is from single points on the deciding structures, at 520 eV with 2×2×2 k-points. Those runs were made earlier, and aren't among the times below.", "known_error": "It missed 5 measured barriers in oxides by 0.42 eV on average (at worst 1.16 too low).", "barrier_eV": 0.15}, {"method": "HSE06", "program": "dft", "how": "r²SCAN's value, plus the change from r²SCAN to HSE06 in self-consistent single points, in 90 sites at 520 eV with one mean-value k-point.", "known_error": "It missed 5 measured barriers in oxides by 0.44 eV on average (at worst 1.17 too low).", "barrier_eV": 0.2}, {"method": "RPA+ on r²SCAN's orbitals", "program": "dft", "how": "r²SCAN's value, plus the change from r²SCAN to exact exchange with random-phase correlation and a local short-range correction, evaluated once on r²SCAN's orbitals. That is for the whole cell of 90 sites at 500 eV, without the cores' correlation, at the one k-point (½, ½, 0).", "known_error": "It missed 5 measured barriers in oxides by 0.47 eV on average (at worst 1.16 too low). Another k-point moved its change by up to 0.24 eV in a test with a small gap, and by 0.03 or less in four others.", "barrier_eV": 0.19, "each_run_with_its_scf": ["20.6 minutes on 32 vCPUs, with 23 GiB", "21.4 minutes on 32 vCPUs, with 23 GiB"]}, {"method": "RPA+ on HSE06's orbitals", "program": "dft", "how": "HSE06's value, plus the change from HSE06 to exact exchange with random-phase correlation and a local short-range correction, evaluated once on HSE06's orbitals. That is for the whole cell of 90 sites at 500 eV, without the cores' correlation, at the one k-point (½, ½, 0).", "known_error": "It missed 5 measured barriers in oxides by 0.47 eV on average (at worst 1.16 too low). Other k-points moved its change by up to 0.05 eV in five hops in Si and Ge.", "barrier_eV": 0.17, "each_run_with_its_scf": ["32.6 minutes on 32 vCPUs, with 33 GiB", "35.8 minutes on 32 vCPUs, with 33 GiB"]}, {"method": "CCSD(T) embedded in RPA+", "program": "dft", "how": "The value in RPA+ on HSE06's orbitals, plus the change when coupled cluster with singles, doubles and perturbative triples replaces it for a region around the defect, in the same cell and at the same k-point. It keeps about 8 to 11 virtual natural orbitals for each occupied one, with an MP2 correction for more. The rest of the crystal stays in RPA+.", "known_error": "It missed 5 measured barriers in oxides by 0.46 eV on average (at worst 1.13 too low). A larger region or more virtual orbitals moved it by up to 0.03 eV in five simple closed-shell hops.", "why_null": "It wasn't run, since a region of whole shells, with all the nearest neighbours of the atoms that change, would have over about 48 occupied orbitals, the limit that was set for these machines' memory.", "barrier_eV": null}], "structures": {"about": "r²SCAN's places in the smaller cell, in Å, of the atoms near the change, at the minimum and then at the saddle, where like atoms are paired by nearness. The saddle needn't lie beside the minimum, so the arrows needn't show a single hop, and an atom's periodic image may be nearer to the guest than the place that is shown.", "unit_cell_ang": [[12.255, 0.0, 0.0], [0.0, 3.039, 0.0], [-1.386, 0.0, 5.64]], "supercell_ang": [[0.0, -9.117, 0.0], [7.513, -4.558, -5.64], [10.869, 0.0, 5.64]], "atoms": ["Br 0.00 0.00 0.00 → 0.39 0.06 -0.46", "O -0.76 -2.97 0.51 → -1.04 0.07 0.55", "O 0.43 -2.96 -0.30 → -0.41 -2.92 0.26", "Ga -0.77 -2.97 -1.74 → -0.81 -2.94 -1.53", "Ga -0.77 -4.56 1.55 → -0.70 -4.49 1.36", "Ga -0.88 -1.52 1.78 → -0.86 -1.54 1.59", "Ga -0.77 1.72 1.57 → -0.86 1.68 1.59", "Ga -1.05 0.09 -2.14 → -1.17 0.07 -2.48", "O -2.59 1.59 1.02 → -2.74 1.64 1.18", "O -2.66 -1.43 1.11 → -2.74 -1.50 1.18", "O -0.88 0.10 2.85 → -0.86 0.07 2.94", "O -0.89 -3.00 2.98 → -0.88 -2.99 2.84", "O 2.21 -4.51 -1.07 → 2.04 -4.49 -1.02", "O 2.27 -1.44 -1.08 → 2.32 -1.44 -1.08", "O -2.65 -4.51 1.13 → -2.61 -4.49 1.04", "O 2.15 1.61 -1.03 → 2.32 1.58 -1.08", "Ga -3.62 0.08 0.74 → -3.60 0.07 0.76", "O 0.55 0.07 -2.99 → 0.54 0.07 -3.10", "O 0.57 -2.95 -2.99 → 0.52 -2.93 -2.84", "Ga 2.46 -1.48 0.76 → 2.53 -1.46 0.77", "Ga 2.46 -4.48 0.74 → 2.53 -4.49 0.75", "Ga 2.45 -2.97 -2.22 → 2.43 -2.98 -2.20", "O 1.15 -1.49 2.14 → 1.15 -1.45 2.06", "Ga -3.59 -2.98 0.76 → -3.62 -3.00 0.72", "O 1.15 -4.48 2.08 → 1.17 -4.49 2.03", "Ga 2.46 0.08 -2.21 → 2.60 0.07 -2.31", "Ga 2.52 1.61 0.78 → 2.53 1.60 0.77", "O 1.18 1.62 2.12 → 1.15 1.59 2.05", "O -1.79 -4.48 -1.79 → -1.79 -4.49 -1.80", "O -1.86 -1.50 -1.89 → -1.89 -1.46 -1.83", "O -1.86 1.66 -1.87 → -1.89 1.61 -1.84", "O -0.37 -5.98 0.29 → -0.41 -6.06 0.26"]}, "run_times": ["r²SCAN single point, in the DFT code, 2 runs (91 atoms): 8 s each on 16 vCPUs (AMD EPYC).", "HSE06 single point, in the DFT code, 2 runs (91 atoms): 40 s each on 16 vCPUs (AMD EPYC).", "RPA+ single point on r²SCAN's orbitals, in the DFT code, 2 runs (91 atoms): 1,240 to 1,284 s each on 32 vCPUs (AMD EPYC).", "RPA+ single point on HSE06's orbitals, in the DFT code, 2 runs (91 atoms): 1,961 to 2,150 s each on 32 vCPUs (AMD EPYC)."]}